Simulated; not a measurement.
{"formula": "MnSc3Se6", "space_group": "R-3", "property": "magnetocrystalline anisotropy and orbital moments", "method": {"name": "r²SCAN with spin–orbit coupling, in the projected form, by second variation, without the spins' canting", "program": "dft", "known_error": "On insulators with first-row d³ or high-spin d⁵ ions in our tests, it missed the measured anisotropy by up to 0.35 meV per magnetic atom. On eight of those in the DFT code, second variation missed by up to 0.13 meV, which was half of that crystal's measured value, and gave the wrong sign for one with a tiny anisotropy. r²SCAN has no unique form for spins that can tilt. On 60 random magnets with small cells, in the DFT code but with older PAW data and coarser k-meshes, the spin–orbit part in its multicollinear form, which we trust less, differed from the projected form's by a median of 21%, and had the other sign for 6."}, "notes": ["The anisotropy is for 0 K, and includes the dipolar energy. We haven't tested the orbital moments against measurements.", "An element's sites are numbered as they come in the structure.", "The remaining notes are on the crystal's structure and ground state.", "r²SCAN can choose the wrong magnetic order, or give one to a crystal that really has none."], "caution": "Some of these results are doubtful; see the notes after them.", "structure": {"cell": {"a": 11.079, "c": 13.514}, "sites": [["Mn", "3a", 0, 0, 0], ["Mn", "3b", 0, 0, 0.5], ["Sc", "18f", 0.0579, 0.274, 0.206], ["Se", "18f", 0.0118, 0.2105, 0.3965], ["Se", "18f", 0.0352, 0.1893, 0.8804]], "relaxed_in": "r²SCAN", "starting_structure": "a calculated one from the Alexandria database"}, "values": {"anisotropy_constant_MJ_per_m3": 0.042, "anisotropy_energy_meV_per_magnetic_atom": 0.063, "easy_axis": "c", "direction_is_clear_of_the_known_error": false, "spin_magnetisation_T": 0.19, "orbital_moments_μB": {"spins along c": {"Mn1": 0.019, "Mn2": 0.015, "Se2": 0.005}, "spins along a": {"Mn1": 0.027, "Mn2": 0.011, "Se2": 0.006}}}, "ground_state": {"method": "r²SCAN", "program": "dft", "energy_above_hull_meV_per_atom": 109, "magnetic_order": "ferromagnetic"}, "notes_on_the_results": {"notes": ["Spin–orbit coupling is added to the collinear state by second variation. In r²SCAN the spin moments within atomic spheres are Mn1 3.44, Mn2 4.33, Se2 −0.06 μB. Without spin–orbit coupling, and on a rough k-mesh, the gap is about 0.2 eV.", "The easy axis comes out as c. Spins at right angles to it, along a, cost 0.063 meV per magnetic atom more, so K = 0.042 MJ/m³, to within about 0.001 from the k-points and their smearing. In our tests on insulators semilocal functionals have missed by as much as this K, so which direction is easiest is in some doubt.", "In meV per magnetic atom, the energy along a less that along c is made of +0.063 from spin–orbit coupling in second variation and +0.000 from the dipolar fields between the atoms (without a sample's shape). Half the change in each element's spin–orbit energy is Mn +0.071, Sc +0.004, Se −0.009. That splits what two elements cause together equally between them, and would add up to the first part if second order were exact.", "Orbital moments are means over a site's atoms, projected on orthogonalised (Löwdin) atomic orbitals, in second variation, and positive where parallel to the atom's spin.", "The anisotropy field 2|K|/M would be 0.54 T and the hardness 1.18, but no field, magnetic hardness or energy product is given as a value where μ₀M is under 0.2 T.", "The dipolar part is summed over the spin density of the run without spin–orbit coupling. It leaves out each atom's field on itself, taking an atom to be all the points that lie nearest to it.", "In its projected form, r²SCAN sees the spin density only along the direction that is being tested, so a tilt of the spins away from that direction has no exchange field. Symmetry lets the spins cant when they lie along some of these directions. The projected form leaves out the energy of that canting, which can exceed the whole anisotropy, and reverse its sign. Second variation in the multicollinear form, which includes canting but can also give an ion a false anisotropy, above all one of spin ½, would make the whole energy along a less that along c +0.111 meV per magnetic atom, in place of +0.063.", "The finest k-mesh has 256 points, with a smearing of 0.05 eV. The directions are compared by their free energies at that smearing. The PAW data and the cutoff, of 528 eV, are the defaults of the DFT code.", "The remaining notes are on the crystal's structure and ground state.", "Calculated moments can open a gap as narrow as this crystal's in one that is really a metal, as r²SCAN's do in TaSe₂, though a real gap may also be wider."]}, "run_times": {"this_property": ["r²SCAN single point (20 atoms, 32 k-points, spin-polarised): 14 s on 8 vCPUs (Intel Xeon).", "NumPy and SciPy, dipolar sum over the spin density: 15 s on 8 vCPUs (Intel Xeon).", "r²SCAN single point with force-theorem magnetic anisotropy, continued from the converged state, 3 runs (20 atoms, 32 k-points, spin-polarised): from 47 s to 3.2 min (256-point k-mesh for the non-self-consistent bands) on 8 vCPUs (Intel Xeon), summing to 6.4 min.", "Together these used 55 vCPU-minutes."]}}